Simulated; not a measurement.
{"formula": "Ca3GaN3", "space_group": "Cmcm", "property": "effective masses", "method": {"name": "r²SCAN without spin–orbit coupling or phonons, as the bare bands' conductivity masses, averaged over each edge's carriers at 300 K", "program": "The DFT code and BoltzTraP2 26.3.1", "known_error": "In our tests against HSE06 with spin–orbit coupling, r²SCAN's mean masses were 8% off for the electrons of 12 semiconductors and 13% off for the holes of nine, which were mostly too light."}, "notes": ["A carrier's mass is the harmonic mean over directions.", "The distance to the next band is the least at one k-point, among the states within 0.1 eV of the edge."], "caution": "The crystal's structure or ground state is in some doubt; see the notes after the results.", "values": {"electron_mass_mₑ": 0.28, "electron_masses_by_direction_mₑ": {"along a": 0.21, "along b": 0.27, "along c": 0.42}, "electron_density_of_states_mass_mₑ": 0.27, "effective_density_of_conduction_states_at_300_K_per_cm3": 3.6e+18, "conduction_bottom_at": "Γ", "distance_to_the_next_conduction_band_eV": 1.04, "hole_mass_mₑ": 0.75, "hole_masses_by_direction_mₑ": {"along b": 0.32, "along c": 1.2, "along a": 8.0}, "hole_density_of_states_mass_mₑ": 1.5, "effective_density_of_valence_states_at_300_K_per_cm3": 4.6e+19, "valence_top_at": "Γ", "distance_to_the_next_valence_band_eV": 0.08}, "structure": {"cell": {"a": 8.591, "b": 10.333, "c": 5}, "sites": [["Ca", "4c", 0, 0.1031, 0.25], ["Ca", "8g", 0.2305, 0.381, 0.25], ["Ga", "4c", 0, 0.6916, 0.25], ["N", "4c", 0, 0.8807, 0.25], ["N", "8g", 0.2047, 0.627, 0.25]], "relaxed_in": "r²SCAN", "starting_structure": "a calculated one from the Open Quantum Materials Database"}, "ground_state": {"method": "r²SCAN", "program": "dft", "energy_above_hull_meV_per_atom": 41, "magnetic_order": "none"}, "notes_on_the_results": {"notes": ["The remaining notes are on the crystal's structure and ground state.", "The crystal lies 41 meV per atom above another structure of this formula, one from the Materials Project in space group P6_3/m.", "At its size, the gap in r²SCAN is typically 20 to 40% too narrow, by our tests, and can be under half the real one."]}, "run_times": {"this_property": ["r²SCAN single point with band energies (14 atoms, 90 k-points, bands at 48 k-points): 12 s on 4 vCPUs (AMD EPYC).", "r²SCAN single point with band energies, 5 runs (14 atoms, 90 k-points): from 8 s (bands at 133 k-points) to 18 s (bands at 225 k-points) on 16 vCPUs (AMD EPYC), summing to 68 s.", "BoltzTraP2, band interpolation and Boltzmann transport (14 atoms, 4 bands, 618 irreducible k-points): 20 s on 4 vCPUs (AMD EPYC).", "Together these used 20 vCPU-minutes."]}}